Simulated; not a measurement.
{"formula": "Na2ZnS2", "space_group": "Ibam", "property": "refractive index and optical absorption", "method": {"name": "r²SCAN by independent particles, moved to HSE06's gap, without excitons, local fields, phonons or spin–orbit coupling", "program": "dft", "known_error": "In our tests on 54 crystals with direct gaps over 1.2 eV, it missed the refractive index measured below the gap by 3% on average, while Abbe numbers were about a quarter too high, and absorption near the edge was often only half the measured."}, "notes": ["The onsets share the error of HSE06's gap. In our tests on 150 semiconductors to which it gave 1 to 4 eV, HSE06 missed the measured gap by 0.3 eV on average, and was up to about 1 eV too narrow in ionic ones.", "The remaining notes are on the crystal's structure and ground state.", "The gap in r²SCAN is typically 20 to 30% too narrow, by our tests."], "structure": {"cell": {"a": 6.377, "b": 11.155, "c": 5.863}, "sites": [["Na", "8j", 0.1532, 0.3578, 0], ["Zn", "4a", 0, 0, 0.25], ["S", "8j", 0.2136, 0.1116, 0]], "relaxed_in": "r²SCAN", "starting_structure": "a calculated one from the Materials Project"}, "values": {"refractive_index_at_long_wavelengths": 2.04, "electronic_permittivity": 4.14, "refractive_index_at_589_nm": 2.11, "refractive_index_at_589_nm_by_polarisation": {"along a": 2.11, "along b": 2.06, "along c": 2.17}, "birefringence_at_long_wavelengths": 0.09, "birefringence_at_589_nm": 0.101, "abbe_number": 18, "onset_of_direct_absorption_at_1_per_μm_eV": 3.62, "onset_above_band_gap_eV": 0.05, "onset_of_direct_absorption_at_10_per_μm_eV": 4.52, "direct_absorption_at_589_nm_per_μm": 0, "efficiency_of_an_ideal_solar_cell_0.5_μm_thick_by_direct_absorption_percent": 0.8}, "ground_state": {"method": "r²SCAN", "program": "dft", "energy_above_hull_meV_per_atom": 10, "magnetic_order": "none"}, "notes_on_the_results": {"notes": ["Every transition is moved up by 0.48 eV, which makes the least direct gap 3.57 eV, as in HSE06. That is also its band gap.", "The transition across r²SCAN's least direct gap, at Γ, is allowed: its Kane energy 2|p|²/m is 2.62 eV, as a mean over polarisations (0.00 along a, 7.9 along b and 0.00 along c). Another strong transition lies only 0.08 eV higher, and isn't counted.", "Some polarisation reaches 1 per μm at 3.59 eV, and at 3.71 eV all of them do, a spread of 0.12 eV. By axis, it is first reached at 3.71 eV along a, 3.59 eV along b and 3.61 eV along c.", "Up to 11 eV, the mean ε₂, smoothed, has a peak of 7.8 at 6.9 eV."]}, "run_times": {"this_property": ["HSE06 single point with band energies (10 atoms, 32 k-points, bands at 3 k-points): 15 s on 16 vCPUs (AMD EPYC).", "r²SCAN single point with independent-particle optics, 2 runs (10 atoms, 75 k-points): 8 s (1 k-point for the optics, 19 empty bands) and 76 s (41 empty bands) on 4 vCPUs (AMD EPYC).", "Together these used 9.6 vCPU-minutes."]}}